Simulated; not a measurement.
{"material": "amorphous SiO₂/largely crystalline HfO₂ with an oxide layer of 50% Ga and 50% Gd", "family": "dipole layers between amorphous silica and largely crystalline hafnia", "design": {"dopant": "Ga", "codopant": "Gd", "share": 50}, "added_cations_1e14_per_cm2": {"Ga": 3.63, "Gd": 3.63}, "method": "Learned potentials made this structure. NEP89 quenched the two films, and PET-MAD relaxed them, and then, with every mass set to 25 u, melted the middle of the stack at 5000 K, held it at 3200 K for 4.5 ps, cooled it to 1400 K in 9 ps and then to 100 K, and relaxed it. r²SCAN in VASP at 420 eV (PAW, Γ point, dipole correction) then relaxed it for up to 12 steps, towards 0.12 eV/Å. Atoms tagged 0 stayed where the potentials put them, and those tagged 2 moved as one body. A threshold shift is the vacuum step of a blank, which is the same stack with a layer of HfO₂, less this stack's. The learned potential is poor for open 4f shells, so it melted Y in place of Gd, and only the DFT relaxation tells the two apart. There Gd is trivalent, with its 4f electrons held in the core, so their levels are left out of the gap. Our DFT code has no PAW file of Eu, Gd or Yb with 4f in the core, so VASP calculated these cells. The undoped ones are our DFT code's.", "check_against_measurements": "This method missed its check: for six elements, differences between mean shifts were 0.32 V off, where 0.25 was allowed and predicting no change gives 0.44. That supports a large change's direction, and not its size. The other quantities are unchecked. No measured shift was compared for Ga. Measured with Gd alone, in other stacks: about −0.35 V from a cap of unknown dose, though +0.11 V without the gate's silicon overlayer (Caraveo-Frescas et al., Applied Physics Letters, 2012).", "limits": "There is no silicon channel, gate metal or fixed charge, and the layer was put at the interface by hand. The potentials have no explicit long-range electrostatics. PET-MAD's energies favour large dipoles more than r²SCAN's do, so it probably exaggerates differences between layers. The slab's free faces can set its gap. The melt's height is fixed by an assumed volume for each oxide, which the added thickness mostly repeats.", "note": "This is one small glass. Its step scatters from glass to glass by 0.6 to 1.2 V, depending on the layer, so only the mean of many is a prediction. A state's shares are of its weight inside VASP's PAW spheres, and another division would give other shares.", "zero_of_the_shifts": "The blank only adds HfO₂ to HfO₂, which should shift nothing, yet its vacuum step lies 0.26 ± 0.05 V from that of the stack with no layer, for an unknown cause. So the zero of these shifts is unsure by about that much, and those from the blank were mostly more negative than the measured ones. This layer's mean shift is negative from the blank and positive from the stack with no layer, so the calculation doesn't show which way it moves a threshold.", "threshold_shift_of_all_cells_V": {"mean": -0.247, "standard_error": 0.072, "cells": 127, "mean_from_the_stack_with_no_layer": 0.017}, "r2SCAN": {"vacuum_step_hafnia_less_silica_eV": -1.686, "slab_gap_eV": 3.438, "highest_filled_state_shares": {"O": 0.97, "Si": 0.01, "Hf": 0.0, "Ga": 0.0, "Gd": 0.02}, "lowest_empty_state_shares": {"O": 0.17, "Si": 0.0, "Hf": 0.83, "Ga": 0.0, "Gd": 0.0}, "threshold_shift_V": -0.136, "largest_force_left_eV_per_angstrom": 0.087, "dopants": {"Ga": {"effective_coordination_number": 4.0, "oxygen_bond_angstrom": 1.867, "share_of_its_oxygens_on_Si": 0.29, "share_of_its_oxygens_on_Hf": 0.57}, "Gd": {"effective_coordination_number": 5.25, "oxygen_bond_angstrom": 2.293, "share_of_its_oxygens_on_Si": 0.75, "share_of_its_oxygens_on_Hf": 0.2}}, "Si_O_Si_bridges": 40, "oxygens_on_one_Si": 16, "O_O_bonds": 0}, "structure_from_the_learned_potentials": {"cell_angstrom": [10.5, 10.5, 29.0], "elements": "O O Si O O O O O O Si Si Si Si O O Si O Si O O O Si Si O O Si O O Si O O O O Si O Si Si O O Si O O O O O O O O Si O O O Si O O O O Si Si Si Si O Si Si O O O O O Si O O Hf O O Hf O Hf Hf O O O Hf Hf O O Hf O Hf O Hf O O O Hf O Hf O O O O O Hf O O O O O O O O O O O O O O O O Hf O O Hf Hf O O O Hf O O Hf Hf O O O Hf O O Hf Hf O Hf Hf Hf O O Ga Ga Gd O O O Gd Gd Ga O O Gd O O O Ga O O", "tags": "11001001010010001110111011101010100111100110100101100101011000010011101021212121212121112222221211111221222211121111211111121122221122221221212211111111111111111111", "positions_angstrom": [[9.446, 2.898, 12.963], [4.398, 8.475, 9.982], [0.344, 5.976, 6.323], [9.718, 9.804, 5.512], [5.161, 4.546, 10.902], [4.152, 6.838, 8.01], [7.251, 0.693, 5.396], [1.788, 4.116, 11.798], [0.529, 8.757, 7.63], [6.008, 0.789, 11.031], [0.458, 9.596, 9.003], [3.5, 6.407, 6.583], [5.634, 5.57, 12.102], [6.832, 5.11, 6.873], [0.654, 3.058, 8.055], [5.507, 4.121, 6.742], [6.824, 10.43, 9.897], [9.502, 9.276, 11.577], [8.045, 5.628, 9.259], [6.113, 8.684, 8.016], [2.206, 2.2, 10.155], [5.641, 3.308, 9.794], [1.197, 5.599, 12.147], [4.323, 5.068, 6.126], [0.468, 8.732, 12.175], [1.723, 8.252, 11.276], [9.988, 0.31, 19.954], [5.189, 3.599, 8.25], [0.809, 2.083, 9.33], [5.562, 2.706, 5.87], [1.752, 6.667, 11.002], [8.28, 10.356, 7.599], [6.734, 1.558, 12.209], [6.818, 10.139, 8.283], [4.544, 0.043, 5.48], [2.32, 2.6, 11.755], [5.006, 0.293, 16.086], [4.996, 1.855, 10.275], [9.403, 0.32, 12.089], [5.759, 1.071, 6.033], [3.595, 9.379, 7.63], [5.289, 7.178, 12.019], [7.196, 3.111, 9.984], [9.48, 6.137, 7.253], [3.599, 2.192, 12.645], [8.721, 3.647, 7.604], [3.735, 7.748, 5.621], [1.728, 9.119, 9.914], [0.486, 8.895, 5.996], [10.153, 2.386, 10.519], [9.669, 9.298, 9.945], [1.92, 6.02, 6.801], [4.563, 8.34, 8.434], [10.08, 5.642, 12.105], [1.916, 9.595, 5.552], [7.229, 5.388, 12.365], [0.292, 7.362, 5.427], [4.605, 8.549, 11.53], [4.819, 5.464, 15.168], [8.717, 0.44, 6.128], [3.476, 9.358, 6.002], [0.119, 4.393, 5.844], [10.071, 3.192, 6.839], [10.121, 1.737, 12.087], [9.642, 1.796, 6.126], [0.574, 0.648, 8.626], [3.072, 8.709, 12.143], [1.218, 1.548, 12.472], [5.162, 3.99, 15.778], [8.234, 5.179, 7.74], [8.374, 8.352, 12.152], [5.866, 0.78, 7.629], [6.504, 5.754, 22.077], [10.293, 3.188, 19.294], [4.755, 6.867, 21.786], [6.811, 3.342, 16.893], [6.503, 4.381, 23.549], [4.839, 1.466, 19.041], [1.257, 3.09, 23.177], [8.916, 10.253, 17.658], [3.006, 4.381, 23.548], [4.316, 10.09, 18.387], [8.255, 8.34, 23.173], [4.708, 8.55, 19.466], [1.258, 9.596, 21.59], [10.407, 8.286, 19.682], [9.746, 1.661, 17.904], [5.605, 3.464, 18.518], [3.004, 5.754, 22.075], [3.004, 9.631, 23.549], [10.005, 0.507, 22.073], [10.005, 4.384, 23.55], [3.005, 1.94, 23.604], [6.505, 7.19, 23.602], [1.355, 9.846, 19.373], [1.256, 4.345, 21.593], [8.481, 4.369, 19.445], [9.946, 5.689, 19.998], [8.776, 7.61, 17.578], [3.443, 6.084, 15.668], [2.655, 8.27, 19.627], [8.253, 4.345, 21.594], [8.255, 3.09, 23.177], [5.669, 1.431, 17.067], [10.005, 1.942, 23.601], [3.004, 7.19, 23.6], [4.755, 1.619, 21.787], [10.005, 7.193, 23.601], [6.756, 8.538, 18.95], [5.659, 9.326, 16.282], [6.102, 6.406, 15.546], [8.253, 9.595, 21.589], [8.082, 4.969, 17.522], [1.105, 9.012, 17.532], [7.422, 2.838, 15.04], [0.381, 10.366, 15.335], [8.254, 6.87, 21.786], [2.847, 5.674, 19.992], [6.646, 5.396, 20.02], [6.764, 7.799, 16.806], [3.396, 3.187, 19.356], [0.178, 7.328, 15.441], [9.736, 8.99, 16.15], [6.505, 0.504, 22.077], [5.132, 10.053, 11.886], [6.316, 0.693, 20.006], [10.004, 9.633, 23.543], [1.256, 8.34, 23.173], [4.755, 9.592, 21.592], [1.256, 1.622, 21.786], [8.636, 9.165, 19.371], [1.635, 2.551, 19.808], [4.756, 4.343, 21.591], [6.506, 1.94, 23.603], [6.506, 9.631, 23.548], [4.756, 8.338, 23.176], [9.918, 2.529, 16.21], [8.255, 1.621, 21.786], [3.005, 0.505, 22.077], [1.164, 6.669, 19.312], [1.255, 6.87, 21.785], [4.726, 4.993, 19.41], [10.004, 5.756, 22.077], [4.756, 3.089, 23.175], [8.012, 2.571, 18.438], [0.725, 5.84, 17.635], [2.024, 7.04, 14.986], [1.959, 9.866, 16.163], [3.272, 0.108, 13.601], [4.888, 6.798, 18.434], [2.669, 8.77, 14.841], [9.246, 5.143, 15.049], [8.669, 6.759, 13.57], [8.622, 4.382, 10.839], [9.664, 5.961, 16.69], [3.35, 0.515, 16.006], [1.806, 6.05, 13.521], [5.701, 2.686, 13.664], [1.242, 1.243, 18.293], [8.075, 8.3, 15.238], [2.859, 0.752, 20.067], [9.196, 3.319, 14.757], [4.916, 5.056, 13.506], [5.203, 0.733, 14.51]]}, "structure_after_r2SCAN": {"cell_angstrom": [10.5, 10.5, 29.0], "elements": "O O Si O O O O O O Si Si Si Si O O Si O Si O O O Si Si O O Si O O Si O O O O Si O Si Si O O Si O O O O O O O O Si O O O Si O O O O Si Si Si Si O Si Si O O O O O Si O O Hf O O Hf O Hf Hf O O O Hf Hf O O Hf O Hf O Hf O O O Hf O Hf O O O O O Hf O O O O O O O O O O O O O O O O Hf O O Hf Hf O O O Hf O O Hf Hf O O O Hf O O Hf Hf O Hf Hf Hf O O Ga Ga Gd O O O Gd Gd Ga O O Gd O O O Ga O O", "tags": "11001001010010001110111011101010100111100110100101100101011000010011101021212121212121112222221211111221222211121111211111121122221122221221212211111111111111111111", "positions_angstrom": [[9.391, 2.819, 12.994], [4.378, 8.453, 9.977], [0.344, 5.976, 6.323], [9.718, 9.804, 5.512], [5.1, 4.461, 10.91], [4.152, 6.838, 8.01], [7.251, 0.693, 5.396], [1.699, 4.097, 11.801], [0.529, 8.757, 7.63], [5.987, 0.735, 11.024], [0.458, 9.596, 9.003], [3.5, 6.407, 6.583], [5.56, 5.5, 12.102], [6.832, 5.11, 6.873], [0.654, 3.058, 8.055], [5.507, 4.121, 6.742], [6.828, 10.403, 9.896], [9.484, 9.228, 11.552], [8.035, 5.615, 9.262], [6.113, 8.684, 8.016], [2.182, 2.206, 10.144], [5.603, 3.249, 9.785], [1.138, 5.596, 12.119], [4.323, 5.068, 6.126], [0.459, 8.714, 12.156], [1.702, 8.208, 11.248], [9.741, 0.103, 19.931], [5.189, 3.599, 8.25], [0.789, 2.079, 9.325], [5.562, 2.706, 5.87], [1.663, 6.629, 10.922], [8.28, 10.356, 7.599], [6.717, 1.513, 12.197], [6.818, 10.139, 8.283], [4.544, 0.043, 5.48], [2.268, 2.601, 11.74], [4.793, 0.231, 16.025], [4.967, 1.79, 10.258], [9.371, 0.27, 12.067], [5.759, 1.071, 6.033], [3.595, 9.379, 7.63], [5.273, 7.113, 11.982], [7.16, 3.052, 9.96], [9.48, 6.137, 7.253], [3.544, 2.193, 12.615], [8.721, 3.647, 7.604], [3.735, 7.748, 5.621], [1.728, 9.127, 9.919], [0.486, 8.895, 5.996], [10.13, 2.351, 10.522], [9.664, 9.267, 9.923], [1.92, 6.02, 6.801], [4.563, 8.34, 8.434], [10.025, 5.625, 12.141], [1.916, 9.595, 5.552], [7.146, 5.269, 12.392], [0.292, 7.362, 5.427], [4.596, 8.5, 11.524], [4.67, 5.426, 15.149], [8.717, 0.44, 6.128], [3.476, 9.358, 6.002], [0.119, 4.393, 5.844], [10.071, 3.192, 6.839], [10.074, 1.688, 12.087], [9.642, 1.796, 6.126], [0.574, 0.648, 8.626], [3.056, 8.618, 12.13], [1.181, 1.512, 12.455], [5.037, 3.963, 15.779], [8.234, 5.179, 7.74], [8.357, 8.293, 12.112], [5.866, 0.78, 7.629], [6.255, 5.521, 22.043], [10.052, 2.98, 19.305], [4.506, 6.635, 21.752], [6.59, 3.202, 16.906], [6.254, 4.148, 23.515], [4.598, 1.287, 19.014], [1.008, 2.858, 23.143], [8.682, 10.086, 17.641], [2.757, 4.149, 23.514], [4.05, 9.929, 18.344], [8.007, 8.108, 23.139], [4.47, 8.386, 19.42], [1.009, 9.363, 21.556], [10.179, 8.098, 19.605], [9.515, 1.491, 17.907], [5.375, 3.278, 18.525], [2.755, 5.521, 22.041], [2.756, 9.398, 23.515], [9.756, 0.275, 22.039], [9.756, 4.151, 23.516], [2.756, 1.708, 23.57], [6.256, 6.958, 23.568], [1.123, 9.654, 19.335], [1.008, 4.112, 21.559], [8.244, 4.165, 19.441], [9.712, 5.484, 19.978], [8.581, 7.462, 17.5], [3.295, 6.051, 15.645], [2.415, 8.088, 19.594], [8.004, 4.113, 21.56], [8.007, 2.857, 23.143], [5.461, 1.307, 17.059], [9.756, 1.71, 23.567], [2.755, 6.957, 23.566], [4.506, 1.386, 21.753], [9.756, 6.96, 23.567], [6.52, 8.393, 18.825], [5.401, 9.248, 16.203], [5.955, 6.377, 15.505], [8.005, 9.362, 21.555], [7.868, 4.792, 17.538], [0.909, 8.915, 17.474], [7.29, 2.671, 15.1], [0.131, 10.346, 15.355], [8.006, 6.637, 21.752], [2.59, 5.454, 19.984], [6.399, 5.193, 20.009], [6.609, 7.801, 16.692], [3.148, 2.976, 19.326], [-0.02, 7.254, 15.336], [9.585, 8.892, 16.129], [6.256, 0.272, 22.042], [5.112, 10.006, 11.874], [6.047, 0.466, 19.979], [9.756, 9.401, 23.509], [1.007, 8.108, 23.139], [4.506, 9.359, 21.558], [1.008, 1.389, 21.752], [8.404, 8.978, 19.326], [1.394, 2.351, 19.8], [4.507, 4.11, 21.557], [6.257, 1.708, 23.569], [6.257, 9.399, 23.514], [4.507, 8.105, 23.141], [9.764, 2.445, 16.282], [8.006, 1.388, 21.751], [2.756, 0.272, 22.043], [0.939, 6.48, 19.326], [1.006, 6.638, 21.75], [4.478, 4.799, 19.397], [9.755, 5.523, 22.043], [4.507, 2.857, 23.141], [7.78, 2.397, 18.434], [0.524, 5.742, 17.612], [1.862, 7.021, 14.972], [1.743, 9.884, 16.15], [3.083, 0.068, 13.53], [4.588, 6.61, 18.498], [2.451, 8.776, 14.819], [9.063, 5.022, 15.067], [8.572, 6.708, 13.586], [8.593, 4.329, 10.842], [9.428, 5.815, 16.719], [3.149, 0.517, 15.963], [1.812, 6.107, 13.438], [5.617, 2.646, 13.62], [0.996, 1.054, 18.286], [7.902, 8.324, 15.2], [2.608, 0.554, 20.052], [9.056, 3.189, 14.795], [4.792, 5.027, 13.492], [5.022, 0.69, 14.466]]}, "run_times": ["melt and quench of 2 cells with the learned potential PET-MAD, 64 runs (164 atoms): 2,057 to 6,006 s each on 4 vCPUs (AMD EPYC, Intel Xeon).", "r²SCAN relaxation in VASP, 128 runs (164 atoms): 803 to 10,857 s each on 16 vCPUs (AMD EPYC, Intel Xeon).", "HSE06 single point in VASP, 4 runs (164 atoms): 1,574 to 2,315 s each on 16 vCPUs (AMD EPYC, Intel Xeon)."]}